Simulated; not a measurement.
{"formula": "BaMgSn", "space_group": "Pnma", "property": "spin–orbit splittings at the band edges", "method": {"name": "r²SCAN with spin–orbit coupling", "program": "dft", "known_error": "In our tests on 11 semiconductors with no atom heavier than tellurium, r²SCAN's split-off energies were typically 5% under the measured ones (in Carrier and Wei, arXiv:cond-mat/0403409), while its gaps are usually too narrow, and its spin splittings have had only one test against measurement (Sakano et al., arXiv:1205.3005)."}, "notes": ["The bands, and so the gap, were made self-consistent with spin–orbit coupling, with no atom moved.", "The crystal has an inversion, which with time reversal keeps every level twofold, so no band's spins are split.", "Coordinates of k are in the reciprocal axes of the conventional cell.", "The remaining notes are on the crystal's structure and ground state.", "The ground state's two gaps alone don't show whether spin–orbit coupling has inverted the bands.", "With spin–orbit coupling a gap in r²SCAN is usually too narrow, unless the bands are inverted, so it needn't be nearer the real one than the gap without."], "caution": "Some of these results are doubtful; see the notes after them.", "structure": {"cell": {"a": 8.607, "b": 5.102, "c": 8.881}, "sites": [["Ba", "4c", 0.0056, 0.25, 0.1912], ["Mg", "4c", 0.1513, 0.25, 0.5733], ["Sn", "4c", 0.2937, 0.25, 0.898]], "relaxed_in": "r²SCAN", "starting_structure": "a calculated one from the Open Quantum Materials Database"}, "values": {"r²SCAN_gap_without_the_coupling_eV": 0.2, "r²SCAN_gap_with_the_coupling_eV": 0.08, "valence_top_at": "Γ", "conduction_bottom_at": "near k = (0.19, 0, 0)", "valence_spin_splitting_meV": 0, "valence_spin_splitting_coefficient_α_eV_Å": 0, "conduction_spin_splitting_meV": 0, "conduction_spin_splitting_coefficient_α_eV_Å": 0}, "ground_state": {"method": "r²SCAN", "program": "dft", "energy_above_hull_meV_per_atom": 27, "magnetic_order": "none"}, "notes_on_the_results": {"notes": ["In so narrow a gap the coupling may have inverted the bands, which this calculation doesn't check.", "Without the coupling, the valence edge at Γ has three levels within 255 meV. With it, the second pair of levels there lies 267 meV lower than the first, and the third 468 meV lower. The closest fit to one threefold level has a split-off energy of 279 meV. That doesn't count as a value, since the fit misses one of the levels by 87 meV.", "Without the coupling, the conduction edge isn't a threefold level that lies clear of the other bands, so it gets no split-off energy.", "The remaining notes are on the crystal's structure and ground state.", "The crystal lies 27 meV per atom above another structure of this formula, in space group P4/nmm.", "In r²SCAN, a gap as narrow as this crystal's is often half the real one, or less."]}, "run_times": {"this_property": ["r²SCAN+SOC single point with band energies (12 atoms, 54 k-points, with a search for the band edges over many further k-points): 38 s on 16 vCPUs (AMD EPYC)."]}}